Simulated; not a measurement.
{"formula": "Y2Au2Zn", "space_group": "P4/mbm", "property": "Mössbauer parameters", "of": {"nucleus": "197Au"}, "method": {"name": "r²SCAN", "program": "dft", "known_error": "Those of linear gold(I) were 11 to 38% too small, and those of square-planar gold(III) up to 1.9 mm/s off, most of all where the measured one is near zero."}, "notes": ["Spin–orbit coupling is left out, which can move the gradients at and beside Au. In our tests it moved some heavy elements' by next to nothing, and Bi's in Bi₂Se₃ by over half.", "The line was fitted to shifts from −1.47 to +2.45 mm/s, so one outside that range may be further off."], "structure": {"cell": {"a": 7.705, "c": 3.802}, "sites": [["Y", "4g", 0.1714, 0.6714, 0], ["Au", "4h", 0.3685, 0.8685, 0.5], ["Zn", "2b", 0, 0, 0.5]], "relaxed_in": "r²SCAN", "starting_structure": "a calculated one from the Alexandria database"}, "values": {"sites": {"Au": {"isomer_shift_mm_per_s": null, "quadrupole_splitting_mm_per_s": 2.04, "Vzz_1e21_V_per_m2": 19.2, "asymmetry": 0.06, "Vzz_axis": "along c"}}}, "ground_state": {"method": "r²SCAN", "program": "dft", "energy_above_hull_meV_per_atom": 97, "magnetic_order": "none"}, "notes_on_the_results": {"notes": ["The parameters are for atoms at rest. Velocities are for the γ ray of 77.3 keV. The splitting has the sign of eQVzz, for the ground level's tabulated quadrupole moment Q of +547 mb (Stone, IAEA, INDC(NDS)-0833, 2021).", "At Au the isomer shift comes out as +6.87 mm/s.", "By Löwdin's projections in the DFT code, Au's d orbitals hold 9.59 electrons, and dxy + dx²−y² − (dxz + dyz)/2 − dz² is +0.02, with z along the axis of Vzz. These counts move charge from anions to cations, so they compare only between sites with like neighbours, and to about 0.03 electron. A positive imbalance makes Vzz more positive, but uneven p orbitals, which aren't counted, often outweigh it.", "The isomer shift is against a source in Pt, from the density at the nucleus by a straight line that is fitted to the measured shifts of 12 sites. It misses those by nearly a fifth of their range, so the shift isn't given as a value."]}, "run_times": {"this_property": ["r²SCAN single point with electric field gradients (10 atoms, 1,782 k-points): 2.5 min on 4 vCPUs (Intel Xeon).", "r²SCAN single point with electric field gradients on a coarser k-mesh as a check (10 atoms, 792 k-points): 21 s on 4 vCPUs (Intel Xeon).", "r²SCAN single point (10 atoms, 400 k-points): 26 s on 4 vCPUs (AMD EPYC).", "Together these used 13 vCPU-minutes."]}}